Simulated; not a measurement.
{"title": "Selective deposition: binding and first reactions of SnCl₄ [tin tetrachloride] on Si(100)-(2×1), with one Cl on each dimer atom", "notation": "A star marks what is bound to the surface.", "series": [{"series": "Selective deposition: SnCl₄ [tin tetrachloride] on each surface", "what_changes": "the surface"}, {"series": "Selective deposition: each precursor on Si(100)-(2×1), with one Cl on each dimer atom", "what_changes": "the precursor"}], "method": {"slab": "The slab was cut from the bulk crystal, with 7 atomic layers and an H-capped back. The lowest 2 layers and their H are held. For this record DFT relaxed all but the 32 held atoms of the slab's 80 (Si₅₆H₁₆Cl₈), in a periodic cell of 10.87 by 10.87 Å at 90° (1.18 nm²) that is 30 Å high.", "dft": "Plane-wave PAW DFT, with a cutoff of 510 eV (around which the plane waves fade out), a 2×2 mesh of k-points shifted from Γ by 0.5 and 0.5 of a step, Gaussian smearing of 0.01 eV and a dipole correction. Each gas is one molecule in a box, at the same cutoff. Structures were converged on r²SCAN+rVV10's own forces, to 0.03 eV/Å unless a doubt says otherwise, by our optimiser, in which a learned potential only chooses the next point. Each energy is then a single point with a search for lower electronic states, magnetic ones included. The values in HSE06-D3(BJ), optB88-vdW, rev-vdW-DF2 and ωB97M-V are such single points on r²SCAN+rVV10's structures, and not those methods' own minima or saddles. ωB97M-V was run only where r²SCAN+rVV10 gives the slab a gap of over 1.2 eV in all the states concerned.", "search_for_poses": "Poses of the whole molecule were proposed by the learned potential PET-MAD-S 1.6.0 and another learned potential, from 208 starts and by brief heating. DFT relaxed 6 of the lowest. The bound state is the lowest that stayed whole, of those and of the reactions' own starts, and a lower one may exist.", "search_for_reactions": "The sorts of reaction were chosen by rule, from the molecule's groups and the face's sites. Each was searched with the potential PET-MAD (PET-MAD-S 1.6, learned from r²SCAN without spin), with D3(BJ) added, from many docked starts at a few sites of each kind and from the lowest poses, by climbing from half-made bonds and by driving them. A second search with a learned potential proposed further paths. DFT followed the likeliest paths of the likeliest sorts, going by their tops and by how firmly their products are held. A product is its own path's, and a lower one may lie at another site. No barrier was searched for between the gas, the bound state and a path's own start. A lower path, or another reaction altogether, may exist.", "warnings": "The optimiser's points go through the program's interface for dynamics, which can warn of a trajectory's energy whenever the search jumps to an unrelated structure. A real change of electronic state at a given structure shows against its single point, and is then listed as a doubt.", "states": "All of these are r²SCAN+rVV10's, unless a key names another method. An atom's number is its place in the cell, and a bonded neighbour is any atom within about 1.3 times the sum of the covalent radii, which at a saddle can be a mere contact. An imaginary wavenumber is from DFT's curvature along a direction that the optimiser's model gave, so its size is a lower limit. Bader's charges are left out where their basins were doubtful, and on a slab with covalent bonds between like atoms, where their signs can mislead. Löwdin's are on another scale, and are too positive by the electrons that their orbitals miss, as their mean shows. Atoms' moments are Hirshfeld's. A slab's gap and edges are those of the whole thin slab at its k-points, surface states and underside included, so they aren't the material's own. Those points omit Γ, so they can overstate even the slab's gap, and serve only to compare states. Where a molecule has no bound empty level, its LUMO is a state of its box. The dipole is the whole cell's, and is positive where its positive end is on top. Positions are those of the molecule and the atoms that hold it, with the vacuum along +z."}, "known_errors": ["This method's transition states missed our check against measurements: r²SCAN+rVV10 put 18 of 19, mostly of small molecules on silicon and metals, lower against the gas than experiments do, and was off by 0.38 eV on average (76% of their mean size, or 3.7 decades in a rate at 250 °C), and rev-vdW-DF2 by 0.30 eV (59%). A second check judged r²SCAN+rVV10's mean errors by pass marks that we fixed beforehand. Its measurements are mostly of small molecules, and its desorptions mostly of weakly bound ones, near 200 K. The 55 free-energy barriers to desorption from metals were 22% off, mostly too high, which passes, but is no better than guessing one value for all (rev-vdW-DF2 was 30% off, mostly too low, and misses). Without Au and Ag r²SCAN+rVV10's error is 32%, which would miss. The 31 on bare oxides and graphite were 18% off, which passes (rev-vdW-DF2 was 29% off, and misses). The 20 prefactors of desorption were 1.5 decades off, mostly too high, which only just passes, but is no better than guessing one value for all. The 16 free-energy barriers to a first reaction on metals were 26% off, mostly too low, which misses (rev-vdW-DF2 was 26% off, mostly too low, and misses). The 14 free-energy barriers to a layer's decomposition on metals were 51% off, mostly too high, which misses, and is no better than guessing one value for all (rev-vdW-DF2 was 50% off, and misses). The worst was four times too high, in a perfect layer that left its fragments no free site, and 3 more layers gave no value. The 10 chances that a precursor reacts at a collision were 4.2 decades off, too high in 8, which misses, and is no better than guessing one value for all (rev-vdW-DF2 was 4.0 decades off, too high in 8, and misses). About half of those references are our estimates from the dose that saturates a face, whereas the calculation is for its best site. The 12 chances that H₂ or CH₄ reacts at a collision with a metal were 1.6 decades off, too high in 12, which passes (rev-vdW-DF2 was 1.0 decades off, too high in 10, and passes). The 43 full layers' densities were 27% off, which misses. On metals the outcome was right for 42 of 43 molecules that react on heating, and 18 of 27 that leave whole, which misses. Another 5 of its slowest cases hadn't ended. No rate was checked for a precursor of Mo, Ru or Hf, on a native oxide, or for any precursor on a layer.", "In r²SCAN+rVV10, 39 bound states moved by 0.02 eV on average (1% of the binding), and by 0.2 eV at most. The tops of 34 fastest reactions moved by 0.11 eV (11% of the barrier): four were lower by 0.1 to 0.5 eV, and three were higher, the worst by 0.8 and 1.2 eV. Once a slower reaction's top fell by 0.5 eV, which made it the fastest. Both searches share their potentials and their rules for sites, so they can miss the same path.", "Outside the rates, energies are electronic ones, extrapolated to no smearing, with no zero-point, thermal or entropy terms and no spin–orbit coupling. They hold for this slab and coverage, and the slab's size wasn't varied for this case.", "The face is one ideal slab, without steps, defects or impurities other than any that its description names, and it carries one such molecule in each cell.", "These are calculated steps on ideal slabs, and no forecast of whether or where a film grows, even where the methods agree. A rule that we built on such steps called 22 of 50 published cases of selective deposition rightly (44%), where always saying “no selectivity” gets 25."], "binding": {"value": {"quantity": "adsorption energy, which is negative where it binds. With its sign turned it's the barrier to desorption, if none lies in the way of adsorption", "eV": {"r²SCAN+rVV10": -0.33, "HSE06-D3(BJ)": -0.41, "optB88-vdW": -0.44, "rev-vdW-DF2": -0.29, "ωB97M-V": -0.37}, "agreement": "The slab's 5 methods with dispersion agree on the sign, and span 0.15 eV, or 45% of r²SCAN+rVV10's value."}, "relaxed_poses_above_the_lowest_in_r²SCAN+rVV10_eV": "0.00, 0.01, 0.01, 0.02, 0.02, 0.04. These are the relaxations' own energies, before any search for a lower magnetic state.", "held_by": "no bond or hydrogen bond, going by distances", "shortest_distances_Å": {"its Sn to the face's Cl": 3.75}, "states": {"the surface alone": {"bonded_neighbours_Å": {"Cl73": "Si49 2.06"}, "loewdin_charges_e": {"Cl73": -0.2, "mean of all atoms": 0.04}, "gap_eV": {"r²SCAN+rVV10": 1.5, "HSE06-D3(BJ)": 1.95}, "band_edges_from_the_vacuum_eV": {"r²SCAN+rVV10": {"highest_filled": -6.22, "lowest_empty": -4.71}, "HSE06-D3(BJ)": {"highest_filled": -6.55, "lowest_empty": -4.6}}, "dipole_e_Å": -0.66}, "the free molecule": {"bonded_neighbours_Å": {"Sn81": "Cl85 2.30, Cl83 2.30, Cl84 2.30, Cl82 2.30", "Cl84": "Sn81 2.30"}, "loewdin_charges_e": {"Sn81": 1.33, "Cl84": -0.27, "mean of all atoms": 0.05}, "homo_lumo_gap_eV": {"r²SCAN+rVV10": 4.75, "HSE06-D3(BJ)": 5.72}}, "the bound molecule": {"bonded_neighbours_Å": {"Cl73": "Si49 2.06", "Sn81": "Cl82 2.30, Cl83 2.30, Cl85 2.30, Cl84 2.30", "Cl84": "Sn81 2.30"}, "loewdin_charges_e": {"Cl73": -0.2, "Sn81": 1.31, "Cl84": -0.27, "mean of all atoms": 0.04}, "gap_eV": {"r²SCAN+rVV10": 1.5, "HSE06-D3(BJ)": 1.95}, "dipole_e_Å": -0.72}}, "vibrations": {"method": "r²SCAN+rVV10, harmonic, with imaginary wavenumbers written as negative", "moving_atoms": "Cl4Sn", "zero_point_energy_less_the_reactants_eV": 0.01, "wavenumbers_per_cm": [397, 395, 391, 357, 125, 122, 122, 99, 96, 39, 35, 27, 23, 12, 8]}, "positions_Å": "Si49 3.22 4.93 14.92; Cl73 2.67 5.48 16.83; Sn81 3.35 4.81 20.46; Cl82 2.69 2.79 19.57; Cl83 5.36 5.46 19.57; Cl84 1.74 6.41 20.05; Cl85 3.57 4.58 22.73"}, "reactions": [{"sort": "scission of its Sn–Cl bond", "equation": "SnCl₄ → SnCl₃* + Cl*, opening one of the face's Si–Si bonds", "outcome": "All the structures that it had calculated, on any proposed path, were then linked to their near neighbours. The top that is given is the highest structure on the lowest such chain from the whole molecule to a product of this sort, perhaps at another site. That product is the one given on the surface. Any doubts or notes on a saddle or a path are the first search's.", "doubts": ["Its top is the highest structure on the lowest way through all that DFT's search calculated, and may be no true saddle.", "Some of these results are doubtful; see the notes after them."], "values": [{"quantity": "barrier, from the bound molecule to the approximate top", "eV": {"r²SCAN+rVV10": 2.04, "HSE06-D3(BJ)": 2.14, "optB88-vdW": 1.74, "rev-vdW-DF2": 1.77}, "agreement": "The slab's 4 methods with dispersion span 0.40 eV, or 20% of r²SCAN+rVV10's value."}, {"quantity": "energy of the approximate top, from the reactants apart", "eV": {"r²SCAN+rVV10": 1.71, "HSE06-D3(BJ)": 1.73, "optB88-vdW": 1.3, "rev-vdW-DF2": 1.48}, "agreement": "The slab's 4 methods with dispersion agree on the sign, and span 0.43 eV, or 25% of r²SCAN+rVV10's value."}, {"quantity": "reaction energy with all the products on the surface, from the reactants apart", "eV": {"r²SCAN+rVV10": 1.15, "HSE06-D3(BJ)": 0.99, "optB88-vdW": 0.89, "rev-vdW-DF2": 1.06}, "agreement": "The slab's 4 methods with dispersion agree on the sign, and span 0.26 eV, or 23% of r²SCAN+rVV10's value."}], "states": [{"state": "the approximate top", "lengths_Å": {"Sn81–Si49": 4.64, "Cl83–Si52": 2.13, "Sn81–Cl83": 3.71, "Si49–Si52": 3.71}, "bonded_neighbours_Å": {"Si49": "Cl73 2.02, Cl83 2.54, Si41 2.29, Si48 2.31", "Si52": "Cl76 2.03, Cl83 2.13, Si43 2.33, Si44 2.33", "Sn81": "Cl84 2.36, Cl82 2.38, Cl85 2.38", "Cl83": "Si52 2.13, Si49 2.54"}, "loewdin_charges_e": {"Si49": 0.45, "Si52": 0.63, "Sn81": 0.83, "Cl83": -0.09, "mean of all atoms": 0.04}, "moments_muB": {"cell": 0.0, "Sn81": -0.35, "Si49": 0.23, "Cl84": -0.13, "Cl85": -0.11}, "gap_eV": {"r²SCAN+rVV10": 0.1, "HSE06-D3(BJ)": 0.23}, "dipole_e_Å": -1.48}, {"state": "the products together on the surface", "bonded_neighbours_Å": {"Si49": "Cl73 2.11, Si48 2.39, Si41 2.43, Sn81 2.70", "Si52": "Cl76 2.04, Cl83 2.09, Si43 2.34, Si44 2.34", "Sn81": "Cl84 2.33, Cl82 2.33, Cl85 2.34, Si49 2.70", "Cl83": "Si52 2.09"}, "loewdin_charges_e": {"Si49": 0.32, "Si52": 0.63, "Sn81": 0.99, "Cl83": -0.15, "mean of all atoms": 0.04}, "gap_eV": {"r²SCAN+rVV10": 1.53, "HSE06-D3(BJ)": 1.98}, "dipole_e_Å": -1.08}], "positions_Å": {"the approximate top": "Si41 4.18 6.80 13.67; Si43 3.99 1.35 13.68; Si44 6.77 4.17 13.68; Si48 1.37 3.98 13.71; Si49 2.77 5.42 14.84; Si52 5.37 2.76 14.91; Cl73 2.13 6.26 16.57; Cl76 6.48 1.71 16.24; Sn81 4.02 6.03 19.27; Cl82 2.58 7.86 19.77; Cl83 4.15 3.84 16.28; Cl84 5.79 6.19 20.82; Cl85 2.80 4.07 19.84", "the products together on the surface": "Si41 4.03 6.81 13.81; Si43 4.08 1.28 13.65; Si44 6.70 4.21 13.72; Si48 1.51 3.97 13.81; Si49 2.60 5.51 15.28; Si52 5.42 2.69 14.96; Cl73 0.66 5.96 15.99; Cl76 6.90 2.00 16.17; Sn81 3.31 5.78 17.87; Cl82 2.70 7.80 18.87; Cl83 3.96 3.11 16.39; Cl84 5.42 5.29 18.72; Cl85 1.98 4.26 19.04"}, "notes_on_the_results": {"doubts": ["The single point of saddle 1, whose energy is the one used, lies 0.10 eV below the run that made its structure, so the two are probably in different electronic states."]}}], "rates": {"about": "Rates are by transition-state theory, from each named method's energies on r²SCAN+rVV10's structures, with a value for each temperature. The spread is the range of the methods' logarithms. rev-vdW-DF2 and optB88-vdW are close kin, so their agreement shows little. Gases are ideal, with their translation, rigid rotation, symmetry number and spin. Calculated vibrations are r²SCAN+rVV10's harmonic ones, of the whole molecule and of the surface's light atoms that it engages. A small imaginary one counts as real, and any under 50 cm⁻¹ is raised to that. Estimated vibrations come from a rule of ours, which turns a gas's rigid motions into soft vibrations and is fitted to calculated ones, so their prefactors are only typical ones. On 919 calculated states, most of them outside that fit, it misses the free energy's thermal part by 12% on average (about 13-fold in a rate at 280 °C), and by far more with bulky ligands, so it's shifted to match a like calculated state where there is one. Every site is taken to cover 0.2 nm², to match the calculated one, to ignore its neighbours and to trap each molecule that strikes it while it's empty. Desorption follows from that by detailed balance. “At once” marks a constant over kT/h, about 10¹³ s⁻¹, where this theory fails and no spread is given. A reaction's rate is how fast an unreacted site is converted for good, if that were its only reaction. A product can fall back until its by-product leaves, or until a further step uses it up, which is assumed to take a second. Only the time that a site spends unreacted is counted, so a rate can exceed that step's. The rate includes the wait for a molecule, so it can't exceed the collisions, and methods that all reach that limit may still differ on the barrier. Tunnelling, other conformers and a weakly bound molecule's free gliding are left out, so the spread isn't the whole error. These are single steps on an ideal face, and not rates of growth.", "celsius": [150, 250, 350, 450], "gas_pressure_Pa": 10, "log10_collisions_with_a_site_per_second": [4.2, 4.2, 4.1, 4.1], "the_whole_molecule": {"vibrations": "calculated", "entropy_of_adsorption_J_per_mol_K_at_250_C_and_1_bar": -154, "desorption": {"log10_rate_constant_per_second": {"r²SCAN+rVV10": ["at once", "at once", "at once", "at once"], "rev-vdW-DF2": ["at once", "at once", "at once", "at once"], "optB88-vdW": [12.1, 12.9, "at once", "at once"], "HSE06-D3(BJ)": [12.4, "at once", "at once", "at once"], "ωB97M-V": [12.9, "at once", "at once", "at once"]}}, "log10_share_of_sites_taken_if_it_did_not_react": {"r²SCAN+rVV10": [-9.2, -9.8, -10.1, -10.4], "rev-vdW-DF2": [-9.6, -10.1, -10.4, -10.6], "optB88-vdW": [-7.9, -8.7, -9.2, -9.6], "HSE06-D3(BJ)": [-8.2, -8.9, -9.4, -9.8], "ωB97M-V": [-8.7, -9.4, -9.8, -10.1], "spread": [1.7, 1.4, 1.2, 1.0]}}, "reactions": [{"equation": "SnCl₄ → SnCl₃* + Cl*, opening one of the face's Si–Si bonds", "note": "An approximate top stands in for its transition state, so its rate is rough. By r²SCAN+rVV10 at 150 °C its product mostly falls back, so its rate rests on the assumed further step, and would be higher if that is quicker.", "vibrations": "calculated and estimated", "over_its_transition_state_from_the_bound_molecule": {"log10_prefactor_per_second_at_250_C": 12.7, "arrhenius_activation_energy_eV_at_250_C": {"r²SCAN+rVV10": 2.03, "rev-vdW-DF2": 1.77, "optB88-vdW": 1.74, "HSE06-D3(BJ)": 2.13}, "log10_rate_constant_per_second": {"r²SCAN+rVV10": [-11.5, -6.8, -3.7, -1.4], "rev-vdW-DF2": [-8.3, -4.3, -1.6, 0.4], "optB88-vdW": [-8.0, -4.0, -1.3, 0.6], "HSE06-D3(BJ)": [-12.7, -7.8, -4.5, -2.2], "spread": [4.7, 3.8, 3.2, 2.8]}}, "log10_reverse_rate_constant_per_second": {"r²SCAN+rVV10": [6.8, 8.1, 8.9, 9.5], "rev-vdW-DF2": [8.5, 9.4, 10.0, 10.5], "optB88-vdW": [8.5, 9.4, 10.1, 10.5], "HSE06-D3(BJ)": [4.7, 6.3, 7.5, 8.3], "spread": [3.8, 3.1, 2.6, 2.2]}, "log10_rate_of_first_reaching_its_product_per_site_per_second": {"r²SCAN+rVV10": [-20.7, -16.6, -13.8, -11.8], "rev-vdW-DF2": [-18.0, -14.4, -12.0, -10.2], "optB88-vdW": [-15.9, -12.7, -10.6, -9.0], "HSE06-D3(BJ)": [-20.9, -16.8, -14.0, -11.9], "spread": [5.0, 4.1, 3.4, 2.9]}, "log10_rate_per_site_per_second": {"r²SCAN+rVV10": [-27.5, -24.7, -22.8, -21.3], "rev-vdW-DF2": [-26.4, -23.8, -22.0, -20.7], "optB88-vdW": [-24.4, -22.2, -20.6, -19.5], "HSE06-D3(BJ)": [-25.6, -23.1, -21.5, -20.2], "spread": [3.1, 2.5, 2.2, 1.8]}}]}, "run_times": ["placing of the adsorbate's starts, by geometry alone: 2 s on 4 vCPUs (AMD EPYC).", "relaxations with a learned potential, and not DFT, 2 runs (85 atoms): 1 to 26 s each on one shared H100.", "anneals by molecular dynamics, and relaxations with a learned potential, and not DFT, 2 runs (85 atoms): 31 to 50 s each on one shared H100.", "search for poses with the learned potential PET-MAD-S 1.6.0 and D3 (85 atoms): 571 s on 16 vCPUs (AMD EPYC).", "r²SCAN+rVV10 relaxation, with the learned potential PET-MAD choosing the steps, 11 runs (80 to 85 atoms): 33 to 149 s each on 16 vCPUs (AMD EPYC).", "r²SCAN+rVV10 single point, with a search for lower electronic states, 12 runs (80 to 85 atoms): 49 to 757 s each on 16 vCPUs (AMD EPYC, Intel Xeon).", "r²SCAN+rVV10 relaxation of a molecule in the DFT code, with the learned potential PET-MAD choosing the steps (5 atoms): 27 s on 8 vCPUs (AMD EPYC).", "r²SCAN+rVV10 single point of a molecule in the DFT code, with a search for lower electronic states (5 atoms): 25 s on 8 vCPUs (AMD EPYC).", "search for the step's paths with the learned potential PET-MAD and D3(BJ) (85 atoms): 1,791 s on 16 vCPUs (Intel Xeon).", "first guesses at the step's saddles with the learned potential PET-MAD and D3(BJ) (85 atoms): 249 s on 16 vCPUs (AMD EPYC).", "searches for saddles and their ends with a learned potential, and not DFT, 3 runs (85 atoms): 5 to 340 s each on one shared H100.", "turning groups about their bonds, with no energies: 2 s on 4 vCPUs (Intel Xeon).", "checks of the proposed structures with the learned potential PET-MAD and D3(BJ) (85 atoms): 100 s on 8 vCPUs (AMD EPYC).", "r²SCAN+rVV10 search for saddles and their ends in the DFT code, with the learned potential PET-MAD choosing the steps, 2 runs (85 atoms): 10,796 to 14,199 s each on 32 vCPUs (AMD EPYC, Intel Xeon).", "rev-vdW-DF2 single point of a molecule in the DFT code, with a search for lower electronic states (5 atoms): 15 s on 8 vCPUs (AMD EPYC).", "optB88-vdW single point of a molecule in the DFT code, with a search for lower electronic states (5 atoms): 17 s on 8 vCPUs (AMD EPYC).", "HSE06-D3(BJ) single point of a molecule in the DFT code, with a search for lower electronic states (5 atoms): 18 s on 8 vCPUs (AMD EPYC).", "rev-vdW-DF2 single point, with a search for lower electronic states, 4 runs (80 to 85 atoms): 36 to 399 s each on 16 vCPUs (AMD EPYC, Intel Xeon).", "optB88-vdW single point, with a search for lower electronic states, 4 runs (80 to 85 atoms): 37 to 776 s each on 16 vCPUs (AMD EPYC, Intel Xeon).", "HSE06-D3(BJ) single point, with a search for lower electronic states (80 atoms): 21 s on one H200.", "rev-vdW-DF2 single points on 4 structures in the DFT code, with a search for lower electronic states (85 atoms): 611 s on 16 vCPUs (AMD EPYC).", "optB88-vdW single points on 4 structures in the DFT code, with a search for lower electronic states (85 atoms): 549 s on 16 vCPUs (AMD EPYC).", "HSE06-D3(BJ) single points on 4 structures in the DFT code, with a search for lower electronic states (85 atoms): 1,446 s on 16 vCPUs (AMD EPYC).", "r²SCAN+rVV10 force constants by finite differences in the DFT code, 7 runs (80 to 85 atoms): 179 to 998 s each on 16 vCPUs (AMD EPYC, Intel Xeon).", "r²SCAN+rVV10 force constants by finite differences in the DFT code (5 atoms): 447 s on 8 vCPUs (Intel Xeon).", "ωB97M-V single point, with a search for lower electronic states (80 atoms): 35 s on one H200.", "ωB97M-V single point of a molecule in the DFT code, with a search for lower electronic states (5 atoms): 160 s on 8 vCPUs (Intel Xeon).", "HSE06-D3(BJ) single point, with a search for lower electronic states, 3 runs (85 atoms): 429 to 1,321 s each on 16 vCPUs (AMD EPYC, Intel Xeon).", "ωB97M-V single point, with a search for lower electronic states, 2 runs (85 atoms): 1,501 to 2,578 s each on 16 vCPUs (AMD EPYC, Intel Xeon)."]}